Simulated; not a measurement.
{"formula": "Cu8Ga3", "space_group": "C2/m", "property": "orbital make-up of the electronic states", "method": {"name": "r²SCAN, with Löwdin's projections of the states", "program": "our DFT code", "known_error": "In our tests on 61 crystals, our DFT code and VASP agreed within 0.05 eV on a centre and 1 point on a share nine times in ten, but another choice of orbitals often changes a share by 10 to 60% of itself, and typically moves a centre by 0.1 eV, or by 0.3 for an early metal's d and 0.7 for a metal's p."}, "notes": ["Our DFT code projects the states on free atoms' orbitals, made orthogonal by Löwdin's method, and our own script averages over energy, so counts and shares are approximate.", "A shell's centre is the mean energy of the middle 80% of its filled states, over all its element's atoms, and its marks are the means around their 10% and 90% points. Its count includes its share of the bonds, so a formally empty shell has one too.", "Energies are from the Fermi level, and states are counted down to −12 eV, or −17 for Ga 4s and Ga 4p. A shell may have gaps between its marks, so its centre is a mean and needn't be a level. Weight in a distant band can pull a mark far out, and the centre too.", "Densities of states are of both spins, and are converged to about 5%, except beside narrow peaks and in dips. Those at the Fermi level are averaged over about 0.1 eV, so beside a steep edge they take in its tail.", "The rest of the states lies in shells that aren't named, such as most elements' outer s, or in no orbital, as between the atoms. Most metals' empty p shells aren't projected on, so their neighbours' counts and shares take in part of that weight."], "structure": {"cell": {"a": 8.184, "b": 3.643, "c": 9.334, "beta": 104.82}, "sites": [["Cu", "4i", 0.179, 0, 0.2719], ["Cu", "4i", 0.2753, 0, 0.9116], ["Cu", "4i", 0.3659, 0, 0.5469], ["Cu", "4i", 0.4535, 0, 0.1821], ["Ga", "2a", 0, 0, 0], ["Ga", "4i", 0.0992, 0, 0.6421]], "relaxed_in": "r²SCAN", "starting_structure": "a calculated one from the Alexandria database"}, "values": {"filled_shells": {"Cu 3d": {"electrons_per_atom": 9.7, "centre_eV": -3.46, "lower_mark_eV": -4.8, "upper_mark_eV": -2.3}, "Ga 4s": {"electrons_per_atom": 1.3, "centre_eV": -7.28, "lower_mark_eV": -10.2, "upper_mark_eV": -1.5}, "Ga 4p": {"electrons_per_atom": 2.8, "centre_eV": -4.14, "lower_mark_eV": -7.8, "upper_mark_eV": -0.7}}, "states_at_the_fermi_level_per_eV_per_atom": 0.27, "mean_states_per_eV_per_atom_in_ranges_from_the_fermi_level": {"−1.5 to 0 eV": 0.31, "−0.3 to 0 eV": 0.27, "0 to 0.3 eV": 0.26, "0 to 1.5 eV": 0.23}, "shares_at_the_fermi_level_percent": {"Ga 4p": 43, "Cu 3d": 25, "Ga 4s": 8, "the rest": 25}, "states_at_the_fermi_level_per_eV_per_atom_of_its_element": {"Cu 3d": 0.092, "Ga 4s": 0.074, "Ga 4p": 0.42}}, "ground_state": {"method": "r²SCAN", "program": "our DFT code", "energy_above_hull_meV_per_atom": 14, "magnetic_order": "none"}, "notes_on_the_results": {"notes": ["Within 1.5 eV of the Fermi level the density of states, per eV and atom and averaged over about 0.1 eV, is highest (0.40) at the lower end of that range. Within 1.5 eV of the Fermi level it is lowest (0.19) at +0.80 eV."]}, "run_times": {"this_property": ["Our DFT code, r²SCAN single point with density of states (11 atoms, 484 k-points, 3,200-point k-mesh for the density of states): 60 s on 16 vCPUs (AMD EPYC)."]}}